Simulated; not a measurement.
{"formula": "Li3DySb2", "space_group": "P-3m1", "property": "point defect", "of": {"defect": "interstitial Sb"}, "method": {"name": "HSE06 supercell at one k-point, with the atoms held where r²SCAN left them after a search in PBEsol, and corrected for its size", "program": "VASP 6.6.1, with our DFT code for the band gap and the permittivities, and pydefect 0.10.1 for the correction", "known_error": "This sort of defect wasn't checked systematically, but donors' levels deeper than 0.1 eV were 0.3 eV from measured ones on average, and anion vacancies' 0.5 eV; those tests had no host whose gap r²SCAN closes."}, "notes": ["Charges from −1 to −3 were calculated, in a supercell of 54 atoms whose images lie 10.6 Å apart. There, at one mean-value k-point, away from Γ, VASP relaxed ten defect structures with PBEsol, and then, with r²SCAN, the best at each charge that the defect held. A relaxation stops, often at its first step in the second functional, once it is predicted to gain under 4 meV more in the first or 8 meV in the second, and that gain is counted. One that runs out of steps may have up to 50 meV left. The size correction (after Kumagai and Oba) uses a static permittivity of 24 to 28 by axis, from our DFT code's perturbation theory with r²SCAN. That functional gives this crystal next to no gap, so the permittivity is a rough one, from a coarse k-mesh that avoids the points of high symmetry.", "A shallow level's depth isn't the hybrid's own, since the model takes its mass and permittivity from the study in r²SCAN.", "The remaining notes are on the crystal's structure and ground state.", "Dy is calculated as trivalent, with its 4f electrons held in the core, so their moment and levels are left out. Its PAW file is pslibrary's, regenerated with an added f projector that was set by agreement with VASP.", "The ground state's values with spin–orbit coupling are our DFT code's without it, plus the changes that VASP finds in r²SCAN, since our DFT code can't add it with our PAW files that hold 4f electrons in the core."], "caution": "Some of these results are doubtful; see the notes after them.", "values": {"host_band_gap_eV": 0.12, "stable_charges": [0, -1], "further_charges_may_be_stable": true, "transition_levels": [{"charges": "0/-1", "above_valence_band_eV": 0.0, "below_conduction_band_eV": 0.12, "kind": "shallow acceptor"}]}, "structure": {"cell": {"a": 4.527, "c": 7.172}, "sites": [["Li", "1a", 0, 0, 0], ["Li", "2d", "1/3", "2/3", 0.1475], ["Dy", "1b", 0, 0, 0.5], ["Sb", "2d", "1/3", "2/3", 0.7479]], "relaxed_in": "r²SCAN", "starting_structure": "a calculated one from the Materials Project"}, "ground_state": {"method": "r²SCAN", "program": "our DFT code", "energy_above_hull_meV_per_atom": 0, "magnetic_order_without_4f_moments": "none"}, "notes_on_the_results": {"notes": ["VASP then ran HSE06 on one of the defect's structures and on the perfect cell, with the atoms held. Those are the states that were stable in r²SCAN or might become so, and the hybrid hasn't tested any other charge. The valence-band top is the perfect cell's highest level, moved by r²SCAN's step from its k-point to the true top, and the gap of 0.1 eV is HSE06's by our DFT code. Spin–orbit coupling is left out, and may narrow that gap by up to a few tenths of an eV. The 4f electrons of Dy are held in the core, so any band edge, level or trapping that they would bring is left out.", "As the Fermi level rises through the gap, the defect's charge goes from 0 to −1. (0/−1) is shallow: no supercell had that charge, and a hydrogen-like model with a calculated band mass of 0.23 free-electron masses binds it by under 0.01 eV. No positive state was found to be stable in the gap.", "Counting from the valence-band top, the study from r²SCAN's energies, in the same gap, has (0/−1) shallow, under 0.01 eV from the valence-band top by a hydrogen-like model.", "At a charge of −1, it has 2 Li at 2.77 to 2.82 Å, 2 Sb at 2.80 to 2.90 Å and 3 Dy at 2.81 to 3.43 Å, and one Sb atom has moved 0.8 Å away from it.", "No run was made at a charge of 0, so a deeper state there isn't ruled out. No run was made at a positive charge, since the search stops where PBEsol shows no level of the defect's own for more holes, so such a state isn't ruled out.", "Only its likeliest places were calculated, so a lower one may have been missed. With so narrow a gap in r²SCAN the bands are far from parabolic, so the band mass is rough, and so is a shallow level's depth. Only the nearest neighbours are listed, so longer bonds may be left out.", "In r²SCAN the crystal's bands meet or nearly do, so its step to the valence-band top is rough.", "The remaining notes are on the crystal's structure and ground state.", "The ground state's bands, in r²SCAN, touch or overlap only slightly, and that functional can close a real gap."]}, "run_times": {"this_property": ["Our DFT code, r²SCAN single point, 2 runs (6 atoms): 6 s (100 k-points) and 8 s (384 k-points) on 4 vCPUs (AMD EPYC).", "Our DFT code, HSE06 single point with band energies (6 atoms, 144 k-points, bands at 1 k-point): 38 s on 16 vCPUs (AMD EPYC).", "Our DFT code, r²SCAN single point with band energies (6 atoms, 196 k-points, bands at 4 k-points): 7 s on 4 vCPUs (AMD EPYC).", "Our DFT code, r²SCAN DFPT permittivity and Born charges with their ground state (6 atoms, 75 k-points): 1.8 min on 4 vCPUs (AMD EPYC).", "Our DFT code, r²SCAN DFPT Γ-point phonons with their ground state (6 atoms, 75 k-points): 4.2 min on 4 vCPUs (AMD EPYC).", "pydefect, finite-size charge corrections, 13 runs: 2 to 3 s each on 4 vCPUs, summing to 30 s.", "Its runs, timed or not, include those on the perfect crystal, and the semilocal search for the defect's structures."]}}